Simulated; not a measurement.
{"fragment": "MoI3", "formula": "MoI3", "covered_by": "Si*, 24 in the cell, or 17.7 a nm²", "face": "Mo₃Si(110)", "about": "Part of a network of reactions for the thermal atomic layer deposition of Mo3Si on itself. The slab was cut from the crystal at rev-vdW-DF2's lattice (a = 4.891 Å), and is 6.7 Å thick, with its lowest 44% of atoms held and Si outermost. In rev-vdW-DF2 it had the lowest surface energy of 15 endings of 5 low-index faces that aren't polar, each in its smallest cell, at chemical potentials midway between those of the film's equilibria with its two neighbouring solids. In rev-vdW-DF2's tests of this slab with Cl, CO and an adatom, a finer k-mesh than the energies' moved an energy of adsorption by up to 0.008 eV (0.5%), a wider cell (where the site was the same) by 0.005 eV (0.3%), and more held layers by 0.05 eV (3.1%), where the percentages are of those energies' mean size.", "method": "Plane-wave PAW DFT in our DFT code. rev-vdW-DF2 made the structures and vibrations, from starts that learned potentials proposed, and r²SCAN+rVV10, optB88-vdW and RPBE are single points on those structures. optB88-vdW is close kin to rev-vdW-DF2, so their agreement shows little. RPBE has no dispersion, so it binds large fragments too weakly, to the slab and to each other. A star marks what is adsorbed. Energies are electronic, with no zero-point energy unless they say so. PET-MAD ran with D3 dispersion. The slab is Mo48Si24, with its lowest 32 atoms held, in a cell of 1.35 nm² by 25 Å, with a dipole correction. Its k-mesh is 2×2 shifted for structures and 3×3 shifted for energies, which are extrapolated from a Gaussian smearing of 0.2 eV. Each energy had a search for lower electronic states. rev-vdW-DF2's also tested for a magnet, and the other methods have spin only where it found one. In a bond or a structure the slab's atoms are marked (s) and the layer's (l), and z is from the slab's highest atom under the layer alone. Atoms count as bonded within 1.22 times the sum of their covalent radii plus 0.1 Å, and hollows of different stacking aren't told apart. Wavenumbers are with the slab held still, so by the reduced mass the stretch of a bond to one of its atoms is too low, by up to about half where that atom is much the lighter. The layer is held still too, so the stretch of a heavy atom's bond to one of its light atoms can be several times too low. The layer serves as the surface. Its atoms stay near their places in the lowest arrangement found in which all touch the slab, and none of the slab's moves by over about 1.8 Å. Each energy is taken against that layer alone. Whatever the equation names is added to the whole layer. Whether such a layer would form, or last at a process's temperature, isn't tested here.", "the_layer_alone_in_rev-vdW-DF2": {"copies_by_their_bonds": {"Si to 1 Si": 7, "Si to 3 Mo and 2 Si": 5, "Si to 2 Mo and 2 Si": 4, "Si to 1 Mo": 3, "Si to 2 Mo and 1 Si": 2, "Si to 3 Mo and 1 Si": 2, "Si to 3 Mo and 3 Si": 1}, "contacts_of_bonding_length_between_copies": {"Si–Si": 40}}, "known_errors": ["Against 9 binding energies of H, O and small molecules on Ru, Rh and Ir, derived from measurements, the mean absolute error was 0.33 eV (29% of the mean size) in rev-vdW-DF2, 0.49 (43%) in r²SCAN+rVV10, 0.33 (29%) in optB88-vdW and 0.29 (25%) in RPBE. In rev-vdW-DF2, all of them were too strong. RPBE's error is mostly that of NH₃ and two alkanes, which it binds too weakly or not at all. In rev-vdW-DF2, 7 differences between them of over 0.2 eV (0.61 on average) were 25% off, and 100% had the right sign. So rev-vdW-DF2 missed our pass mark (0.2 eV and 25%, with differences under 50% off and 85% right in sign). Trends between faces are barely tested. No measured case had a halogen, a precursor or a large ligand, or was on Mo or a compound.", "In all 26 whole reactions that were checked against tabulated enthalpies (of metal halides, carbonyls and RuO₄), all four methods put the way from the gaseous precursor to the film too far uphill, by a mean 1.6 to 1.9 eV a molecule (47% to 57% of the mean size). Their spread doesn't show this error, and how it's shared among the steps is unknown.", "That check is of clean faces. Among spectators only two values were checked, water's binding among O on Ru and CO's barrier to burning among O on Rh (with 0.44 of a layer, against the measured 0.5), and the mean absolute error was 0.18 eV (20% of the mean size) in rev-vdW-DF2, 0.33 (37%) in r²SCAN+rVV10, 0.18 (21%) in optB88-vdW and 0.27 (30%) in RPBE. These are too few for a pass.", "A lower arrangement may exist. A fragment that is no step's reactant has seldom had such a start.", "Of 161 random states and tops on covered faces, a search twice as long from another seed found one lower by over 0.1 eV for 29 (18%), by 1.12 eV at most, and only a higher one for 25. It found one for 1 of the 2 that had none.", "In 14 random cases with no spin in the narrower cells, VASP's r²SCAN+rVV10 gave the saddles' heights over their two ends within 0.008 eV of this program's on average (1.0% of their mean size), and 0.04 eV at worst."], "search": "The learned potential PET-MAD relaxed 112 starts, and then 64 changes to the lowest. Another learned potential relaxed the lowest again, with more starts. DFT relaxed 4 of the proposed structures.", "reaction": "MoI3(g) → MoI3*", "its_energy_eV": {"covered": {"rev-vdW-DF2": -4.99, "r²SCAN+rVV10": -4.9, "optB88-vdW": -4.91, "RPBE": -3.19, "range": "1.80 eV, 40% of their mean size (0.09 eV without RPBE)", "signs": "agree"}, "clean": {"rev-vdW-DF2": -5.32, "r²SCAN+rVV10": -4.99, "optB88-vdW": -5.14, "RPBE": -3.32}}, "rise_from_the_clean_face_eV": {"rev-vdW-DF2": 0.33, "r²SCAN+rVV10": 0.09, "optB88-vdW": 0.23, "RPBE": 0.12, "range": "0.24 eV, 125% of their mean size (0.24 eV without RPBE)", "signs": "agree"}, "in_rev-vdW-DF2": {"bonded": "Mo to 5 Si; I to 1 Si (×3)", "bonded_on_the_clean_face": "Mo to 3 Mo and 2 Si; I to 1 Mo and 1 Si; I to 1 Mo (×2)", "bonds_to_the_slab_Å": {"Mo1–Si(l)": [2.44, 2.45, 2.46, 2.54, 2.57], "I2–Si(l)": [2.69], "I3–Si(l)": [2.98], "I4–Si(l)": [2.71]}, "own_bonds_Å": {"Mo1–I2": 2.98, "Mo1–I3": 2.88, "Mo1–I4": 2.93}, "bader_charge_e": -0.68, "bader_charges_e": {"Mo1": 0.41, "I2": -0.37, "I3": -0.4, "I4": -0.32}, "work_function_eV": {"the_layer_alone": 4.65, "with_it": 5.0}, "structure_Å": "Mo1 0.00 0.00 3.17; I2 1.41 1.77 5.11; I3 -1.86 -0.65 5.26; I4 1.69 -2.08 4.36; Si(l) 2.17 1.01 2.64; Si(l) -0.42 1.38 1.05; Si(l) 0.93 -0.77 0.93; Si(l) -1.10 -1.81 1.95; Si(l) -2.01 1.39 3.10; Si(l) 3.05 -3.28 2.33"}, "doubts": ["Some of these results are doubtful; see the notes after them."], "notes_on_the_results": {"doubts": ["MoI3* moves an atom of the slab or the layer by 1.33 Å, so it doesn't simply lie on the face as that was cut."]}, "run_times": ["a search for a fragment's layers with the learned potential PET-MAD (104 atoms): 2,033 s on 16 vCPUs (AMD EPYC).", "anneals by molecular dynamics, and relaxations with a learned potential, and not DFT (96 atoms): 96 s on one shared H100.", "relaxations with a learned potential, and not DFT, 2 runs (96 to 100 atoms): 3 to 10 s each on one shared H100.", "rev-vdW-DF2 relaxation of a slab in our DFT code, 9 runs (96 to 100 atoms): 106 to 341 s each on 16 vCPUs (AMD EPYC, Intel Xeon).", "rev-vdW-DF2 single point on a slab in our DFT code, with a search for lower electronic states, 5 runs (96 to 100 atoms): 51 to 782 s each on 16 vCPUs (AMD EPYC, Intel Xeon).", "a search for a fragment's poses with the learned potential PET-MAD (100 atoms): 657 s on 16 vCPUs (Intel Xeon).", "r²SCAN+rVV10 single point on a slab in our DFT code, with a search for lower electronic states, 2 runs (96 to 100 atoms): 278 to 280 s each on 16 vCPUs (AMD EPYC, Intel Xeon).", "optB88-vdW single point on a slab in our DFT code, with a search for lower electronic states, 2 runs (96 to 100 atoms): 88 to 130 s each on 16 vCPUs (AMD EPYC, Intel Xeon).", "RPBE single point on a slab in our DFT code, with a search for lower electronic states, 2 runs (96 to 100 atoms): 53 to 63 s each on 16 vCPUs (AMD EPYC, Intel Xeon).", "rev-vdW-DF2 force constants of an adsorbate by finite differences in our DFT code (100 atoms): 368 s on 16 vCPUs (AMD EPYC)."]}